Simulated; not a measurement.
{"title": "The residual resistivity of Ti (hcp) with Si on sites of Ti, 12.0 for each 100 of all its sites", "composition, at.%": {"Ti": 88.0, "Si": 12.0}, "the perfect crystal": "Ti (hcp), P6_3/mmc (194)", "series": ["The residual resistivity of Ti (hcp) with Si on sites of Ti", "The residual resistivity of Ti (hcp) with defects, about 12 for each 100 of all the crystal's sites", "The residual resistivity of metals with Si on sites of the host, about 12 for each 100 of all the crystal's sites"], "method": "The Kubo–Greenwood formula, summed by our own script on the levels and velocities of plane-wave PAW DFT in VASP 6.6.1, in r²SCAN, PBEsol and LDA, all on structures that PBEsol relaxed at 400 eV on 2×2×2 k-points. Each method has one self-consistent run on each cell, on 8 other inequivalent k-points, at 400 eV, with a Gaussian smearing of 0.1 eV and the PBE PAW datasets Si and Ti_pv. The runs have no spin, and no moments were tried. A periodic cell conducts perfectly by itself, so each one's conductivity, as a mean over directions, was summed with an added scattering rate η of 0.1 to 0.5 eV (a Lorentzian's half width), and fitted to 1/(ρ + aη) + cη. The result is the cells' mean ρ, and the extrapolation is our own. The atoms are at rest, so it leaves out phonons, as well as grain boundaries, surfaces, spin–orbit coupling and localisation beyond the cell.", "structures found by": "Three supercells of different shapes each had 192 Ti sites. In each, 23 random Ti atoms were replaced by Si. Each cell was shaken and relaxed on the learned potential PET-MAD, and PBEsol then relaxed its atoms and its cell. The disorder is frozen in, and wasn't annealed. We didn't calculate whether the crystal would hold so much, or would hold it in this form, so a real film may instead have other defects, clusters or a second phase.", "our tests": "We compared about 680 of our results with about 3 defects for each 100 sites, in PBEsol, with the dilute limit by another method and program, which they needn't match exactly. In hosts with ample carriers, about 530 defects with no spin gave a median of 0.99 times that limit, with four fifths between 0.78 and 1.22 times, and all between 0.3 and 2.5. Another 70 weak scatterers, whose limit is under 5 µΩ·cm, gave 0.8 to 2.3 times, and 34 that were run with spin 0.2 to 1.9. In semimetals and other hosts with few carriers, 46 gave 0.1 to 3.3 times. That leaves out the cases that we call unresolved and ten whose guests lay in another place, and no larger amount was compared. The functionals share these errors, so their spread is no bound on them.", "lab check": "This method narrowly passed its lab check on crystals. r²SCAN (or PBEsol, for three with moments) was off by a factor of 1.32 on average, where our limit for passing is 1.35, against the measured residual resistivities of 21 crystals with 2 to 26% of vacancies or solutes. It gave 0.6 to 1.3 times the measured value, but 3.5 times for one nitride whose perfect crystal is unstable. It put in the right order all ten pairs that differ only in amount, and whose measured values differ by over 20%. None had interstitials or exchanged atoms, and none was of NiAl, TiN, Ru, Mo, Rh or Ir.", "results": {"r²SCAN": {"the residual resistivity, in µΩ·cm": 161, "the same from each cell alone, µΩ·cm": [164, 164, 154], "the same from η of 0.2 to 0.6 eV, µΩ·cm": 162, "the same for the perfect crystal, which should give zero, µΩ·cm": 4.4, "states at the Fermi level, per eV and atom": 0.9, "the perfect crystal's states there": 0.77}, "PBEsol": {"the residual resistivity, in µΩ·cm": 148, "the same from each cell alone, µΩ·cm": [150, 151, 143], "the same from η of 0.2 to 0.6 eV, µΩ·cm": 149, "the same for the perfect crystal, which should give zero, µΩ·cm": 6.5, "states at the Fermi level, per eV and atom": 1.0, "the perfect crystal's states there": 0.94}, "LDA": {"the residual resistivity, in µΩ·cm": 145, "the same from each cell alone, µΩ·cm": [146, 147, 140], "the same from η of 0.2 to 0.6 eV, µΩ·cm": 145, "the same for the perfect crystal, which should give zero, µΩ·cm": 6.9, "states at the Fermi level, per eV and atom": 1.1, "the perfect crystal's states there": 0.99}}, "the methods' range, as % of their mean": 11, "the resistivity over the number of defects for each 100 of all the sites, µΩ·cm": {"r²SCAN": 13, "PBEsol": 12, "LDA": 12}, "each element's rough share of the states at the Fermi level within the atoms' spheres, in r²SCAN, %": {"Ti": 99, "Si": 1}, "the relaxed cells, in PBEsol": {"density, g/cm³": 4.7, "the perfect crystal's density, g/cm³": 4.75, "swelling over the perfect crystal with as many sites, % by volume (unsure by 0.5 points or more)": -4.0, "the largest principal strain of any cell against the perfect crystal, at equal volumes, % (unsure by up to 2 points)": 1.0, "rms move of the atoms from their sites, Å": 0.17, "shortest and typical distance from an atom of the first element to the nearest of the second, Å": {"Si–Si": [2.55, 2.99], "Si–Ti": [2.58, 2.66], "Ti–Ti": [2.61, 2.73]}}, "the first cell": {"vectors, Å": [[11.428, 0.02, 9.093], [-5.708, -9.914, 9.064], [5.697, -9.935, -9.094]], "atoms, Å": [["Si", 0.01, -13.24, 1.21], ["Si", 4.34, -15.96, 5.7], ["Si", 5.76, -13.2, 5.62], ["Si", 4.29, -10.76, 1.1], ["Si", 4.13, -10.62, 5.7], ["Si", 4.22, -9.03, 3.41], ["Si", 2.82, -8.2, 10.26], ["Si", 8.57, -18.38, 5.57], ["Si", 7.21, -9.21, -1.01], ["Si", 5.67, -6.68, 3.46], ["Si", 5.65, -6.59, 7.9], ["Si", 10.01, -15.49, 5.65], ["Si", 8.37, -13.27, 1.17], ["Si", 7.15, -9.12, -5.74], ["Si", 11.42, -11.58, 3.46], ["Si", 11.43, -11.49, 7.81], ["Si", 8.96, -8.35, -3.34], ["Si", 7.18, -4.11, 3.41], ["Si", 11.6, -13.33, 1.13], ["Si", 11.24, -11.79, -1.03], ["Si", 7.24, -0.9, 5.36], ["Si", 12.8, -8.97, -0.93], ["Si", 1.44, -4.14, -1.14], ["Ti", 1.36, -15.55, 1.09], ["Ti", 2.77, -16.66, 3.51], ["Ti", 1.39, -13.99, 3.44], ["Ti", 0.01, -13.2, 5.67], ["Ti", 1.46, -14.18, 7.95], ["Ti", -1.54, -10.7, 5.63], ["Ti", -0.07, -11.58, 7.9], ["Ti", -3.0, -8.14, 5.67], ["Ti", -1.55, -9.06, 7.96], ["Ti", 2.74, -18.06, 1.15], ["Ti", 4.14, -19.16, 3.33], ["Ti", 5.76, -16.62, 7.95], ["Ti", 2.89, -13.12, 1.26], ["Ti", 4.31, -14.26, 3.67], ["Ti", 3.01, -12.99, 5.61], ["Ti", 4.34, -14.26, 7.68], ["Ti", 1.36, -10.87, 1.0], ["Ti", 2.8, -11.24, 3.41], ["Ti", 1.32, -10.68, 5.7], ["Ti", 2.79, -11.61, 7.89], ["Ti", 1.46, -10.64, 10.17], ["Ti", 2.83, -11.7, 12.29], ["Ti", -0.02, -8.23, 1.11], ["Ti", 1.28, -9.08, 3.38], ["Ti", -0.14, -8.23, 5.7], ["Ti", 1.37, -9.0, 8.02], ["Ti", -0.01, -8.21, 10.25], ["Ti", 1.47, -9.1, 12.49], ["Ti", -1.4, -5.7, 5.65], ["Ti", -0.07, -6.55, 7.97], ["Ti", 4.22, -15.62, 1.19], ["Ti", 5.55, -16.65, 3.42], ["Ti", 3.02, -13.17, -3.41], ["Ti", 4.28, -14.03, -1.13], ["Ti", 6.91, -15.61, 5.55], ["Ti", 8.52, -16.62, 7.56], ["Ti", 5.64, -13.11, 1.12], ["Ti", 7.02, -13.83, 3.38], ["Ti", 7.14, -13.96, 7.93], ["Ti", 5.62, -13.18, 10.13], ["Ti", 7.12, -14.04, 12.48], ["Ti", 4.27, -10.74, -3.42], ["Ti", 5.72, -11.44, -1.18], ["Ti", 5.45, -11.39, 3.5], ["Ti", 5.51, -11.66, 7.76], ["Ti", 4.25, -10.63, 10.12], ["Ti", 5.65, -11.57, 12.4], ["Ti", 2.97, -8.26, -3.42], ["Ti", 4.42, -9.06, -1.12], ["Ti", 2.83, -8.48, 1.1], ["Ti", 2.71, -8.37, 5.63], ["Ti", 4.18, -9.12, 7.9], ["Ti", 4.24, -9.06, 12.4], ["Ti", 9.81, -19.06, 7.89], ["Ti", 1.46, -5.78, 1.1], ["Ti", 2.96, -6.71, 3.39], ["Ti", 1.48, -5.81, 5.67], ["Ti", 2.9, -6.72, 7.99], ["Ti", 7.16, -15.73, 1.23], ["Ti", 8.64, -16.63, 3.56], ["Ti", 0.16, -3.3, 1.1], ["Ti", 1.56, -4.19, 3.39], ["Ti", 5.88, -13.19, -3.41], ["Ti", 7.2, -14.12, -1.1], ["Ti", 9.97, -15.64, 10.13], ["Ti", 0.08, -16.6, 3.4], ["Ti", 8.44, -13.35, 5.66], ["Ti", 10.09, -13.89, 8.03], ["Ti", 8.56, -13.14, 10.27], ["Ti", -1.41, -14.02, 3.39], ["Ti", 7.11, -10.86, 1.2], ["Ti", 8.62, -11.55, 3.53], ["Ti", 7.04, -10.75, 5.71], ["Ti", 8.62, -11.53, 7.84], ["Ti", 7.08, -10.7, 10.11], ["Ti", 8.46, -11.47, 12.48], ["Ti", 7.01, -10.62, 14.72], ["Ti", -3.01, -11.63, 7.91], ["Ti", 6.26, -8.22, -3.35], ["Ti", 5.76, -8.44, 1.25], ["Ti", 7.09, -8.99, 3.48], ["Ti", 5.5, -8.28, 5.66], ["Ti", 7.07, -8.95, 7.95], ["Ti", 5.59, -8.09, 10.18], ["Ti", 7.0, -8.98, 12.5], ["Ti", 5.41, -8.04, 14.76], ["Ti", -4.41, -9.05, 7.91], ["Ti", 4.5, -5.9, -3.4], ["Ti", 5.87, -6.75, -1.04], ["Ti", 4.36, -5.93, 1.12], ["Ti", 4.31, -5.73, 5.76], ["Ti", 4.19, -5.77, 10.29], ["Ti", 5.73, -6.42, 12.54], ["Ti", 11.33, -16.45, 7.91], ["Ti", -2.88, -13.24, 5.68], ["Ti", 4.22, -4.19, -1.15], ["Ti", 2.92, -3.4, 1.1], ["Ti", 4.51, -4.3, 3.39], ["Ti", 2.98, -3.31, 5.68], ["Ti", 4.27, -4.14, 8.15], ["Ti", 9.97, -13.92, 3.3], ["Ti", 1.48, -0.7, 1.17], ["Ti", 2.96, -1.72, 3.37], ["Ti", 7.49, -10.57, -3.41], ["Ti", 8.53, -11.67, -1.07], ["Ti", -0.02, -18.21, 1.14], ["Ti", 11.29, -13.15, 5.66], ["Ti", 1.44, -13.73, -1.08], ["Ti", 10.01, -11.25, 1.21], ["Ti", 10.16, -10.66, 5.66], ["Ti", 10.05, -10.88, 10.1], ["Ti", -0.06, -11.59, 3.31], ["Ti", 10.1, -9.37, -1.05], ["Ti", 8.62, -8.54, 1.12], ["Ti", 10.11, -9.22, 3.34], ["Ti", 8.63, -8.34, 5.65], ["Ti", 10.0, -9.07, 7.96], ["Ti", 8.53, -8.26, 10.23], ["Ti", -1.53, -9.05, 3.39], ["Ti", 1.73, -15.61, 5.73], ["Ti", 8.59, -6.87, -1.12], ["Ti", 7.09, -5.84, 1.34], ["Ti", 8.61, -6.67, 3.36], ["Ti", 7.01, -5.88, 5.59], ["Ti", 8.45, -6.6, 7.93], ["Ti", 7.02, -5.75, 10.17], ["Ti", 8.54, -6.47, 12.49], ["Ti", 12.79, -15.51, 5.71], ["Ti", 2.8, -16.44, -1.15], ["Ti", 5.84, -3.34, 1.11], ["Ti", 5.81, -3.19, 5.77], ["Ti", 7.06, -4.13, 7.9], ["Ti", 12.93, -13.82, 3.4], ["Ti", -1.4, -10.81, 10.12], ["Ti", 5.79, -1.72, 3.33], ["Ti", 10.29, -10.73, -3.4], ["Ti", 12.87, -10.9, 5.62], ["Ti", 2.91, -11.44, -1.12], ["Ti", 11.47, -8.2, 1.25], ["Ti", 12.86, -9.17, 3.44], ["Ti", 11.44, -8.13, 5.69], ["Ti", 1.34, -9.12, -1.25], ["Ti", 10.06, -5.83, 1.07], ["Ti", 11.47, -6.56, 3.46], ["Ti", 9.96, -5.8, 5.71], ["Ti", 11.42, -6.47, 7.96], ["Ti", 9.93, -5.76, 10.21], ["Ti", 0.01, -6.58, 3.39], ["Ti", 2.88, -13.38, 10.13], ["Ti", 9.9, -4.21, 3.38], ["Ti", 8.53, -3.35, 5.61], ["Ti", 10.01, -4.06, 7.93], ["Ti", 8.63, -3.27, 10.14], ["Ti", -1.31, -4.03, 3.37], ["Ti", 8.18, -1.51, 7.71], ["Ti", 12.66, -10.83, 1.04], ["Ti", 14.34, -11.51, 3.33], ["Ti", 5.98, -18.23, 5.8], ["Ti", 14.25, -8.33, 1.13], ["Ti", 4.45, -9.08, -5.6], ["Ti", 7.18, -15.62, 10.16], ["Ti", 14.29, -6.6, 3.35], ["Ti", 12.97, -5.72, 5.72], ["Ti", 2.85, -6.62, -1.13], ["Ti", 11.48, -3.36, 5.7], ["Ti", 4.2, -10.78, 14.66], ["Ti", 11.35, -1.67, 7.91], ["Ti", 15.69, -10.78, 1.08], ["Ti", 5.83, -11.52, -5.66]]}, "run_times": ["relaxations with the learned potential PET-MAD, and not DFT, 4 runs (192 atoms): 31 to 43 s each on 4 vCPUs (AMD EPYC, Intel Xeon).", "PBEsol relaxation, in VASP, 7 runs (192 atoms): 666 to 10,432 s each on 32 vCPUs (AMD EPYC, Intel Xeon).", "r²SCAN single point with optical matrix elements, in VASP, 6 runs (192 atoms): 3,227 to 9,141 s each on 32 vCPUs (AMD EPYC, Intel Xeon).", "PBEsol single point with optical matrix elements, in VASP, 6 runs (192 atoms): 2,742 to 5,528 s each on 32 vCPUs (AMD EPYC).", "LDA single point with optical matrix elements, in VASP, 6 runs (192 atoms): 2,793 to 5,124 s each on 32 vCPUs (AMD EPYC, Intel Xeon)."]}